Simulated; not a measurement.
{"formula": "C9H11ClFNPd", "space_group": "P-1", "property": "Bader charges", "method": {"name": "r²SCAN+rVV10, with Bader's analysis of the density", "program": "our DFT code", "known_error": "In our tests on over 100 crystals, our DFT code's and VASP's mean charges of an element differed by 0.01 e in the median, and by about 0.3 e at most, in perchlorates, where our DFT code's match a calculation with all the electrons."}, "notes": ["Sites are numbered by element in the order of the structure's list, and are given only where an element's atoms differ by 0.05 e or more.", "A Bader charge is not an oxidation state: in a salt it's usually smaller, and in an alloy it also counts how the atoms share the space.", "Our own script averages the atoms' charges, and gives any maximum of the density on a bond between two like atoms of a non-metal or metalloid to those atoms.", "The remaining notes are on the crystal's structure and ground state.", "In a crystal of molecules, the gap in r²SCAN+rVV10 was typically 35 to 45% narrower than by G₀W₀ in our tests."], "values": {"mean_charges_e": {"N": -1.01, "H": 0.06, "Pd": 0.55, "C": 0.12, "Cl": -0.55, "F": -0.7}, "charges_of_unlike_sites_e": {"H1": 0.05, "H2": 0.06, "H3": 0.04, "H4": 0.04, "H5": 0.07, "H6": 0.03, "H7": 0.09, "H8": 0.07, "H9": 0.06, "H10": 0.07, "H11": 0.05, "C1": 0.27, "C2": 0.43, "C3": -0.02, "C4": 0.0, "C5": -0.02, "C6": 0.29, "C7": 0.29, "C8": -0.04, "C9": -0.11}, "mean_basin_volumes_Å3": {"N": 8.0, "H": 6.3, "Pd": 20.3, "C": 9.7, "Cl": 29.1, "F": 15.9}}, "structure": {"cell": {"a": 6.991, "b": 7.883, "c": 9.474, "alpha": 70.8, "beta": 72, "gamma": 80.54}, "sites": [["N", "2i", 0.2297, 0.3038, 0.3305], ["H", "2i", -0.0079, 0.3066, 0.5315], ["H", "2i", 0.043, 0.532, 0.6423], ["H", "2i", 0.0729, 0.7636, 0.6074], ["H", "2i", 0.1528, 0.2836, 0.1362], ["H", "2i", 0.1593, 0.5646, 0.8906], ["H", "2i", 0.2148, 0.0269, 0.3678], ["H", "2i", 0.2486, 0.0674, 0.9348], ["H", "2i", 0.2707, 0.0812, 0.5182], ["H", "2i", 0.3598, 0.9051, 0.1735], ["H", "2i", 0.4127, 0.2881, 0.1134], ["H", "2i", 0.4585, 0.0935, 0.3397], ["Pd", "2i", 0.384, 0.487, 0.3622], ["C", "2i", 0.0126, 0.3306, 0.4078], ["C", "2i", 0.1975, 0.8231, 0.9047], ["C", "2i", 0.1991, 0.637, 0.9559], ["C", "2i", 0.2519, 0.9218, 0.9809], ["C", "2i", 0.2559, 0.547, 0.0917], ["C", "2i", 0.2633, 0.3474, 0.1593], ["C", "2i", 0.2983, 0.1144, 0.3932], ["C", "2i", 0.3127, 0.8291, 0.1149], ["C", "2i", 0.3158, 0.6418, 0.1716], ["Cl", "2i", 0.4444, 0.2979, 0.6125], ["F", "2i", 0.1391, 0.9125, 0.7738]], "relaxed_in": "r²SCAN+rVV10", "starting_structure": "a measured one from the Crystallography Open Database"}, "ground_state": {"method": "r²SCAN+rVV10", "program": "our DFT code", "energy_above_hull_meV_per_atom": 219, "magnetic_order": "none"}, "run_times": {"this_property": ["Our DFT code, r²SCAN+rVV10 single point with Bader charges (48 atoms, 96 k-points): 35 s on 16 vCPUs (Intel Xeon)."]}}